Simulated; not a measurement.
{"formula": "NaY(CO3)2", "space_group": "C2/c", "property": "refractive index and optical absorption", "method": {"name": "r²SCAN by independent particles, moved to HSE06's gap, without excitons, local fields, phonons or spin–orbit coupling", "program": "dft", "known_error": "In our tests on 54 crystals with direct gaps over 1.2 eV, it missed the refractive index measured below the gap by 3% on average, while Abbe numbers were about a quarter too high, and absorption near the edge was often only half the measured."}, "notes": ["Local fields, which are strong in a molecule or a molecular ion, would lower the index most along its bonds, and can halve the birefringence, though they hardly changed a carbonate's.", "The onsets share the error of HSE06's gap. In our tests on 19 crystals other than halides to which it gave over 6 eV, HSE06 missed the measured gap, mostly an edge of absorption, by 0.65 eV on average, and was usually too narrow.", "Coordinates of k are in the reciprocal axes of the conventional cell.", "The remaining notes are on the crystal's structure and ground state.", "The gap in r²SCAN is typically 20 to 30% too narrow, by our tests."], "structure": {"cell": {"a": 7.419, "b": 10.017, "c": 6.859, "beta": 106.3}, "sites": [["Na", "4e", 0, 0.101, 0.25], ["Y", "4e", 0, 0.5795, 0.25], ["C", "8f", 0.2304, 0.3553, 0.2443], ["O", "8f", 0.0859, 0.3881, 0.0934], ["O", "8f", 0.1991, 0.0524, 0.6291], ["O", "8f", 0.2142, 0.2651, 0.7383]], "relaxed_in": "r²SCAN", "starting_structure": "a calculated one from the Alexandria database"}, "values": {"refractive_index_at_long_wavelengths": 1.62, "electronic_permittivity": 2.64, "refractive_index_at_589_nm": 1.64, "refractive_index_at_589_nm_by_polarisation": {"at 36° from a": 1.52, "at 52° from c": 1.67, "along b": 1.72}, "birefringence_at_long_wavelengths": 0.184, "birefringence_at_589_nm": 0.193, "abbe_number": 60, "onset_of_direct_absorption_at_1_per_μm_eV": 7.02, "onset_above_band_gap_eV": 0.95, "onset_of_direct_absorption_at_10_per_μm_eV": 7.76, "direct_absorption_at_589_nm_per_μm": 0, "efficiency_of_an_ideal_solar_cell_0.5_μm_thick_by_direct_absorption_percent": 0.0}, "ground_state": {"method": "r²SCAN", "program": "dft", "energy_above_hull_meV_per_atom": 8, "magnetic_order": "none"}, "notes_on_the_results": {"notes": ["Every transition is moved up by 1.30 eV, which makes the least direct gap 6.07 eV, as in HSE06. That is also its band gap.", "The transition across r²SCAN's least direct gap, at the zone-boundary point k = (0, 1, 0), is forbidden or nearly so: its Kane energy 2|p|²/m is under 0.01 eV. The first transition at that point whose mean Kane energy is 1 eV or more lies 1.67 eV higher.", "Direct absorption that is under 1 per μm, but can still matter in a thick piece, begins at the least direct gap of 6.07 eV.", "Some polarisation reaches 1 per μm at 6.99 eV, and at 7.48 eV all of them do, a spread of 0.49 eV. The first polarisation lies at 47° from c and the last at 32° from c, 79° apart.", "Up to 13 eV, the mean ε₂, smoothed by 0.1 eV, has a peak of 5.3 at 9.0 eV."]}, "run_times": {"this_property": ["HSE06 single point with band energies (20 atoms, 3×3×3 k-mesh, bands at 5 k-points): 20 s on 16 vCPUs (AMD EPYC).", "r²SCAN single point with independent-particle optics (20 atoms, 84 k-points, 130 bands, k·p interpolation between the k-points): 52 s on 4 vCPUs (AMD EPYC).", "r²SCAN single point with independent-particle optics (20 atoms, 84 k-points, 1 k-point for the optics, 46 empty bands): 31 s on 4 vCPUs (Intel Xeon).", "Together these used 11 vCPU-minutes."]}}